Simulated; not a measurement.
{"formula": "KBaOsO4", "space_group": "I4mm", "property": "refractive index and optical absorption", "method": {"name": "r²SCAN by independent particles, moved to HSE06's gap, without excitons, local fields, phonons or spin–orbit coupling", "program": "dft", "known_error": "We have no test on magnets, and in our tests on 54 other crystals with direct gaps over 1.2 eV, it missed the refractive index measured below the gap by 3% on average."}, "notes": ["Spin–orbit coupling, which is left out, may change the gap and this spectrum.", "The onsets share the error of HSE06's gap. In our one test on a magnet of a 4d or 5d metal HSE06's gap was about 2 eV wider than the measured one, and in 44 magnetic insulators of 3d metals it missed by 0.7 eV on average.", "The remaining notes are on the crystal's structure and ground state.", "The magnetic orders were compared without spin–orbit coupling, which is strong on Os, and can change which is lowest.", "r²SCAN can choose the wrong magnetic order, or give one to a crystal that really has none."], "caution": "Some of these results are doubtful; see the notes after them.", "structure": {"cell": {"a": 3.925, "c": 13.407}, "sites": [["K", "2a", 0, 0, 0], ["Ba", "2a", 0, 0, 0.3027], ["Os", "2a", 0, 0, 0.6438], ["O", "2a", 0, 0, 0.5005], ["O", "2a", 0, 0, 0.7945], ["O", "4b", 0, 0.5, 0.15]], "relaxed_in": "r²SCAN", "starting_structure": "a calculated one from the Alexandria database"}, "values": {"refractive_index_at_long_wavelengths": 2.43, "electronic_permittivity": 5.9, "refractive_index_at_589_nm": 2.81, "refractive_index_at_589_nm_by_polarisation": {"across c": 3.03, "along c": 2.31}, "birefringence_at_long_wavelengths": 0.323, "birefringence_at_589_nm": 0.72, "abbe_number": null, "onset_of_direct_absorption_at_1_per_μm_eV": 2.53, "onset_above_band_gap_eV": 0.42, "onset_of_direct_absorption_at_10_per_μm_eV": 2.72, "direct_absorption_at_589_nm_per_μm": 0, "efficiency_of_an_ideal_solar_cell_0.5_μm_thick_by_direct_absorption_percent": 10.0}, "ground_state": {"method": "r²SCAN", "program": "dft", "energy_above_hull_meV_per_atom": 3, "magnetic_order": "antiferromagnetic"}, "notes_on_the_results": {"notes": ["Every transition is moved up by 1.34 eV, which makes the least direct gap 2.26 eV, as in HSE06. The band gap in HSE06 is 2.12 eV, and without phonons nothing is absorbed between the two.", "The transition across r²SCAN's least direct gap is forbidden or nearly so: its Kane energy 2|p|²/m is under 0.01 eV. The first transition at that point whose mean Kane energy is 1 eV or more lies 0.56 eV higher.", "Some polarisation reaches 1 per μm at 2.50 eV, and at 2.80 eV all of them do, a spread of 0.30 eV. By axis, it is first reached at 2.51 eV across c and 2.80 eV along c.", "Up to 9 eV, the mean ε₂, smoothed by 0.1 eV, has peaks of 17 at 2.9 eV and 7.5 at 5.1 eV.", "The mean index rises by 0.7634 from 656 to 486 nm, for an Abbe number of 2.4, which doesn't count, since the crystal absorbs at or near those wavelengths.", "Sunlight (AM1.5G) offers 12.2 mA/cm² above the band gap of 2.12 eV, of which a film 500 nm thick on a mirror, with no reflection at its front, absorbs 6.0 by direct transitions. With only the radiative loss of a perfect absorber with that gap, a film's efficiency would be 10.0%. That is as uncertain as the absorption near the edge.", "The shift exceeds the gap that it corrects, so the strength of the absorption near the edge is uncertain. Where that absorption is strong, the index is uncertain too, even at long wavelengths. In a magnet one shift for all transitions is crude, and those within an ion's own shell, which colour many such crystals, are missing. If p, d or f levels of Os form a band edge, spin–orbit coupling mixes them, which can brighten a weak or forbidden transition, though not one that parity forbids, and can shrink the spread between polarisations.", "The remaining notes are on the crystal's structure and ground state.", "Without a U, the gap in r²SCAN of a compound with moments on an open d shell can be several times too narrow."]}, "run_times": {"this_property": ["HSE06 single point with band energies (14 atoms, 36 k-points, bands at 7 k-points, spin-polarised): 58 s on 16 vCPUs (Intel Xeon).", "r²SCAN single point with independent-particle optics (14 atoms, 200 k-points, 100-point k-mesh for the optics, 123 bands, k·p interpolation between the k-points, spin-polarised): 36 s on 16 vCPUs (AMD EPYC).", "r²SCAN single point with independent-particle optics (14 atoms, 200 k-points, 1 k-point for the optics, 39 empty bands, spin-polarised): 53 s on 16 vCPUs (Intel Xeon).", "Together these used 39 vCPU-minutes."]}}